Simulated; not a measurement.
{"formula": "Mg3Ag3Ga2", "space_group": "P-62m", "property": "plasma frequency and Fermi velocity", "method": {"name": "r²SCAN", "program": "The DFT code and BoltzTraP2 26.3.1", "known_error": "In our tests on 28 metals, its plasma frequencies missed the measured ones by 13% in the median and were mostly too high, most of all in the magnets Fe and FeSn, at 1.7 and 2.6 times the measured."}, "notes": ["BoltzTraP2 interpolated the bands from 1960 irreducible k-points. The sums over the Fermi surface are at 300 K, without spin–orbit coupling. The plasma frequency is Drude's, unscreened. All electrons are taken to have one mean free path λ, which isn't calculated. Correlations that make electrons heavier are left out."], "structure": {"cell": {"a": 7.095, "c": 3.353}, "sites": [["Mg", "3f", 0.3809, 0, 0], ["Ag", "3g", 0.7599, 0, 0.5], ["Ga", "2d", "1/3", "2/3", 0.5]], "relaxed_in": "r²SCAN", "starting_structure": "a calculated one from the Alexandria database"}, "values": {"plasma_frequency_eV": 5.98, "rms_fermi_velocity_1e5_m_per_s": 10.2, "resistivity_times_mean_free_path_1e-16_ohm_m2": 14.8, "lowest_plasma_frequency_eV": 5.11, "highest_plasma_frequency_eV": 7.43, "resistivity_times_mean_free_path_along_best_axis_1e-16_ohm_m2": 10.5, "resistivity_times_mean_free_path_along_worst_axis_1e-16_ohm_m2": 18.7}, "ground_state": {"method": "r²SCAN", "program": "dft", "energy_above_hull_meV_per_atom": 62, "magnetic_order": "none"}, "notes_on_the_results": {"notes": ["The plasma frequency is 5.11 eV in the ab plane and 7.43 along c, with a root mean square of 5.98. On their own k-mesh, these sums have 0.24 states per eV and atom at the Fermi level.", "The resistivity times λ is 18.7 × 10⁻¹⁶ Ω m² in the ab plane and 10.5 along c, with a harmonic mean of 14.8."]}, "run_times": {"this_property": ["r²SCAN single point with band energies, 2 runs (8 atoms, 432 k-points): 16 s (bands at 64 k-points) and 25 s (bands at 154 k-points) on 4 vCPUs (AMD EPYC).", "r²SCAN single point with band energies, 8 runs (8 atoms, 432 k-points): from 12 s (bands at 320 k-points) to 29 s (bands at 980 k-points) on 16 vCPUs (AMD EPYC), summing to 2.3 min.", "BoltzTraP2, band interpolation and Boltzmann transport, 5 runs (8 atoms, 5 bands): from 12 s (294 irreducible k-points) to 45 s (1,960 irreducible k-points) on 4 vCPUs (Intel Xeon), summing to 1.7 min.", "Together these used 46 vCPU-minutes."]}}